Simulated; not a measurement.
{"formula": "SrPtGa2", "space_group": "Cmcm", "property": "optical response and colour of a metal", "method": {"name": "r²SCAN", "program": "dft", "known_error": "In our tests on 21 metals, its reflectance near 633 nm missed the measured one by 4 percentage points in the median, but by 19 to 28 in copper, TiN and AuAl₂, and in an earlier test by 38 in VN."}, "notes": ["The spectrum is that of independent particles, without local fields or spin–orbit coupling. The free electrons' damping isn't calculated, but taken as 0.1 eV. The transitions between bands are smeared by 0.1 eV, and their lifetimes, which would smooth peaks and dips, are left out.", "A reflectance is a flat surface's at normal incidence, and the colour is that of its mirror reflection in daylight. They and ε are means over polarisations. The film is free-standing and has that mean ε, and the sunlight is AM1.5G. The sphere is far smaller than the wavelength, and a value for a range is a mean over photon energy.", "The lowest plasmon is taken as the first energy at which ε₁ rises through zero with an ε₂ under 2, or under 5 if that zero is sharp. The strongest peak of energy loss can lie far higher. Over 8 eV ε₁ often grazes zero, so the plasmon can be many eV wide, and another zero could have counted. Its energy hasn't been tested against measurement."], "values": {"unscreened_plasma_energy_of_free_electrons_eV": 4.46, "least_unscreened_plasma_energy_over_polarisations_eV": 3.65, "polarisation_of_plasmon_and_onset": "along a", "lowest_plasmon_eV": 12.71, "interband_onset_eV": null, "reflectance_percent": {"450 nm": 41, "550 nm": 58, "633 nm": 61, "650 nm": 60}, "permittivity_at_633_nm": {"ε1": -7.4, "ε2": 16}, "interband_ε2": {"0.5 eV": 44, "0.75 eV": 36, "1 eV": 32, "1.25 eV": 22, "1.5 eV": 22, "2 eV": 15, "3 eV": 8.9, "5 eV": 5.5}, "plasmonic_quality_−ε1/ε2_at_633_nm": 0.45, "colour_CIELAB": {"L*": 80, "a*": 0, "b*": 15, "C*": 15}, "sunlight_absorbed_by_an_opaque_piece_percent": 41, "daylight_through_a_10_nm_film_percent": 36, "width_of_hyperbolic_range_eV": 0.0, "absorption_of_a_small_sphere_in_water_um2_per_um3": {"400 to 700 nm": 25, "700 to 1350 nm": 5.9}, "mean_interband_ε2_from_800_to_2500_nm": 31}, "structure": {"cell": {"a": 4.201, "b": 11.272, "c": 7.323}, "sites": [["Sr", "4c", 0, 0.0549, 0.25], ["Pt", "4c", 0, 0.7809, 0.25], ["Ga", "8f", 0, 0.3313, 0.0575]], "relaxed_in": "r²SCAN", "starting_structure": "a calculated one from the Alexandria database"}, "ground_state": {"method": "r²SCAN", "program": "dft", "energy_above_hull_meV_per_atom": 25, "magnetic_order": "none"}, "notes_on_the_results": {"notes": ["The free electrons' plasma energy is 4.46 eV (5.0 along a, 3.7 along b and 4.7 along c). The plasmon is given for light polarised along a, where the crystal conducts best. That polarisation's ε₁ first rises through zero at 2.83 eV, but with an ε₂ of 9.2 that is too damped to count as a plasmon. The lowest zero that is sharp, or has little loss, is the plasmon at 12.71 eV.", "Up to 8 eV, the mean ε₂ of the transitions between bands has a local peak of 5.1 at 7.3 eV. For light polarised along a, the ε₂ of the transitions between bands is already over 1 at 0.3 eV, the lowest energy that is looked at, so no onset is given. A clear window, in which it stays under 1 just above the plasmon, is looked for only where the plasmon lies under 5 eV.", "At 633 nm, by axis, ε is −11 + 20i along a, −3.7 + 15i along b and −8.1 + 14i along c. Depending on the polarisation, it reflects 66% along a, 55% along b and 62% along c, a contrast of 11 points.", "The absorption of a small sphere of it in water has no strong, clear peak between 0.5 and 5 eV, but rises to 78 μm² per μm³ by 5 eV. The sphere's plasmon needs ε₁ near −3.5 and a small ε₂.", "From 4.33 eV to 7.40 eV, ε₁ is negative for one polarisation and positive for another, and that is the widest of several such stretches. But to count as hyperbolic it has to be larger in size than ε₂ in both, and no such range is 0.05 eV wide. Within that stretch it comes nearest at 5.56 eV, where ε is −1.2 + 4.8i along a, 1.9 + 4.4i along b and −1.7 + 3.5i along c.", "The remaining notes are on the crystal's structure and ground state.", "The crystal lies 25 meV per atom above another structure of this formula, one built by analogy with a form of SrNiGe₂, in space group Cmcm too but with its atoms arranged differently."]}, "run_times": {"this_property": ["r²SCAN single point with independent-particle optics (8 atoms, 320 k-points, 80-point k-mesh for the optics, 126 bands, k·p interpolation between the k-points): 86 s on 4 vCPUs (AMD EPYC)."]}}